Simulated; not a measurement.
{"formula": "Cu2Te3", "space_group": "R-3m", "property": "one free layer's structure and bands, and the energy to peel it off the crystal", "method": {"name": "r²SCAN+rVV10", "program": "dft", "known_error": "In our tests its exfoliation energies lay within the wide scatter of measurements for three crystals and 35% under the one measurement for a fourth, and of gapless layers only graphene has been compared, whose work function it put 0.3 eV too low."}, "notes": ["Energies are for each Å² that the layer has in the crystal.", "The layer's values leave out spin–orbit coupling.", "The shortest contact between the crystal's layers is Te–Te.", "The layer was relaxed with about 14 Å of vacuum between its images, keeping its symmetry, and wasn't tested for distortions or unstable vibrations. Its cell is converged to about 0.3% by its stress, with any steps made between relaxations in fixed cells.", "The space group and the ground state are the bulk crystal's, as are the sizes of the errors in the later notes, though their warnings about the method hold for the layer too."], "structure": {"free_layer": {"layer_group_in_its_standard_setting": "p-3m1", "cell": {"a": 3.774, "b": 3.774, "gamma": 120.0}, "columns": ["element", "x", "y", "height_Å"], "atoms": [["Cu", 0.6667, 0.3333, -1.666], ["Cu", 0.3333, 0.6667, 1.666], ["Te", 0.3333, 0.6667, -3.058], ["Te", 0.0, 0.0, 0.0], ["Te", 0.6667, 0.3333, 3.058]], "relaxed_in": "r²SCAN+rVV10"}, "bulk_crystal": {"cell": {"a": 3.925, "c": 24.858}, "sites": [["Cu", "6c", 0, 0, 0.3982], ["Te", "3a", 0, 0, 0], ["Te", "6c", 0, 0, 0.2156]], "relaxed_in": "r²SCAN+rVV10", "starting_structure": "a calculated one from the Alexandria database"}}, "values": {"exfoliation_energy_meV_per_Å2": 33.4, "exfoliation_energy_meV_per_atom": 89, "layer_band_gap_eV": 0.0, "layer_states_at_fermi_level_per_eV_per_atom": 0.42, "layer_work_function_eV": 5.17, "layer_magnetic_order": "none", "layer_thickness_between_outermost_nuclei_Å": 6.12, "layer_strain_when_freed_percent": -3.8, "layer_spacing_in_the_crystal_Å": 8.29, "shortest_contact_between_layers_Å": 3.32}, "ground_state": {"method": "r²SCAN+rVV10", "program": "dft", "energy_above_hull_meV_per_atom": 67, "magnetic_order": "none"}, "run_times": {"this_property": ["r²SCAN+rVV10 single point, 9 runs (5 atoms): from 10 s (196 k-points, cell with vacuum) to 42 s (1,568 k-points) on 4 vCPUs (AMD EPYC), summing to 3.5 min.", "r²SCAN+rVV10 single point (5 atoms, 1,568 k-points): 20 s on 16 vCPUs (AMD EPYC).", "r²SCAN+rVV10 relaxation in a fixed cell, 6 runs (5 atoms, 196 k-points, cell with vacuum): from 6 s (3 steps) to 8 s (4 steps) on 16 vCPUs (AMD EPYC), summing to 42 s.", "r²SCAN+rVV10 single point with band energies (5 atoms, 225 k-points, bands at 115 k-points, cell with vacuum): 7 s on 16 vCPUs (AMD EPYC).", "Together these used 32 vCPU-minutes."]}}